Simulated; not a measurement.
{"subject": "Segregation of O as an interstitial to the Σ5 (310)[001] symmetric tilt boundary of RuAl (CsCl type)", "series": ["Guests as interstitials at the Σ5 (310)[001] symmetric tilt boundary of RuAl (CsCl type), in which the guest changes", "O as an interstitial at the grain boundaries of RuAl (CsCl type), in which the boundary changes"], "method": "Plane-wave PAW r²SCAN, at a cutoff of 540 eV, with no spin–orbit coupling, zero-point energy or entropy. The periodic cell has 156 sites and one guest for every 0.84 nm² of the boundary, 8.9 Å from its images. Its size is fixed, and its second boundary, whose atoms are held, is 12.5 Å away. The learned potential PET-MAD proposed forms at the boundary from 66 starts. r²SCAN relaxed 6 of those forms, mostly the likeliest to be lowest. The perfect crystal, in a cell of 128 sites, was searched likewise. Throughout, the perfect crystal included, the guest is an added atom. It may prefer another sort of site, which isn't compared here. A guest beside a vacancy wasn't tried, and a large one may lie lower there. Relaxations ran to 0.015 eV/Å, looser than the program's default, on 4 k-points with a Gaussian smearing of 0.25 eV. Each energy is a single point on 26 k-points, at a smearing of 0.15 eV, with a search for lower electronic states, extrapolated to no smearing. In those the program solves a few k-points and interpolates to the rest, which isn't its default, and the search's trials take a coarser mesh. The other cells' meshes are about as dense. The other methods are such single points on r²SCAN's lowest structures, scaled to their own volume of RuAl: PBEsol (510 eV, lengths × 0.9975) and RPBE (510 eV, lengths × 1.0131). Neighbours are an element's atoms up to 1.25 times as far as its nearest. A segregation energy is a form's energy less that of the guest's lowest form in the perfect crystal, so a negative one means that the boundary binds it. Whether the guest would dissolve or precipitate isn't tested.", "known_errors": "In our tests on 6 cases in conducting compounds, twice the area moved the lowest segregation energy by 0.03 eV on average (3% of the mean size, and at most 0.05 eV), and the change in the work of separation by 0.02 eV on average (2% of the mean size, and at most 0.03 eV). Harder searches on other potentials found a form over 0.05 eV lower, in the bulk or at the boundary, in 1 of 20 random cases, and on the faces in 1 of 20. The wider cells were of NiAl, RuAl and TiN, the searches were in those, ZrN and TaN, and neither had a silicide or an antisite. An added guest in a conducting compound has many forms. ", "lab_check": "Too few measurements could be compared to pass or fail our segregation energies in conducting compounds. Against the only one, a loosely measured free energy in NiAl, r²SCAN bound the guest too strongly, by 438% of the measured size.", "clean_boundary": {"method": "r²SCAN", "crystal": "CsCl type", "sigma": 5, "disorientation_deg": 36.87, "energy_J_m2": 1.424, "excess_volume_A": 0.25, "work_of_separation_J_m2": 3.66, "roomiest_hole_radius_A": 2.05, "roomiest_hole_radius_in_the_bulk_A": 1.67, "repeat_in_coincidence_cells": 1, "found_by": "A search of 759 trials on interatomic potentials, ranked by the learned PET-MAD, varied the grains' slide, the boundary's number of atoms and its repeat, at the crystal's composition. r²SCAN relaxed the lowest candidates, and this is the lowest of those that ended soundly, or the simplest that ties with it."}, "in_the_perfect_crystal": [{"form": "interstitial", "r²SCAN": {"nearest_site_of_the_clean_cell_A": 1.49, "guest_to_neighbours_A": {"Al": [1.81, 1.81], "Ru": [2.15, 2.15, 2.15, 2.15]}, "guest_Voronoi_volume_A3": 8.4, "largest_move_of_the_host_A": 0.32, "guest_Bader_charge_e": -1.45}}], "at_the_boundary": [{"form": "interstitial, 1.1 Å from the plane", "such_places_per_nm2": 3.55, "r²SCAN": {"nearest_site_of_the_clean_cell_A": 1.59, "guest_to_neighbours_A": {"Al": [1.77, 1.84, 1.85], "Ru": [2.24, 2.24]}, "guest_Voronoi_volume_A3": 10.2, "largest_move_of_the_host_A": 0.25, "guest_Bader_charge_e": -1.71, "segregation_energy_eV": -1.7}}, {"form": "interstitial, 0.5 Å from the plane", "such_places_per_nm2": 3.55, "r²SCAN": {"nearest_site_of_the_clean_cell_A": 1.48, "guest_to_neighbours_A": {"Al": [1.73, 1.78], "Ru": [2.13, 2.13]}, "guest_Voronoi_volume_A3": 10.5, "largest_move_of_the_host_A": 0.29, "guest_Bader_charge_e": -1.58, "segregation_energy_eV": -1.25}}, {"form": "interstitial, 0.7 Å from the plane", "such_places_per_nm2": 3.55, "r²SCAN": {"nearest_site_of_the_clean_cell_A": 1.99, "guest_to_neighbours_A": {"Al": [1.99, 1.99, 1.99, 2.0], "Ru": [2.37, 2.49]}, "guest_Voronoi_volume_A3": 9.9, "largest_move_of_the_host_A": 0.23, "guest_Bader_charge_e": -1.76, "segregation_energy_eV": -1.17}}, {"form": "interstitial, 0.5 Å from the plane", "such_places_per_nm2": 3.55, "r²SCAN": {"nearest_site_of_the_clean_cell_A": 1.92, "guest_to_neighbours_A": {"Al": [1.95, 1.95, 2.22, 2.23], "Ru": [2.26, 2.27]}, "guest_Voronoi_volume_A3": 9.5, "largest_move_of_the_host_A": 0.2, "guest_Bader_charge_e": -1.66, "segregation_energy_eV": -0.84}}, {"form": "interstitial, 1.4 Å from the plane", "such_places_per_nm2": 3.55, "r²SCAN": {"nearest_site_of_the_clean_cell_A": 1.92, "guest_to_neighbours_A": {"Al": [1.95, 1.95], "Ru": [2.16, 2.16, 2.31, 2.42]}, "guest_Voronoi_volume_A3": 10.3, "largest_move_of_the_host_A": 0.24, "guest_Bader_charge_e": -1.37, "segregation_energy_eV": 0.02}}, {"form": "interstitial, 0.3 Å from the plane", "such_places_per_nm2": 3.55, "r²SCAN": {"nearest_site_of_the_clean_cell_A": 1.38, "guest_to_neighbours_A": {"Ru": [2.01, 2.02, 2.02, 2.11], "Al": [2.64, 2.64, 2.85, 2.85]}, "guest_Voronoi_volume_A3": 10.9, "largest_move_of_the_host_A": 0.74, "guest_Bader_charge_e": -1.01, "segregation_energy_eV": 0.03}}], "lowest_form": {"segregation_energy_eV": {"r²SCAN": -1.7, "PBEsol": -1.73, "RPBE": -1.73}, "agreement": "The methods agree on the sign. In r²SCAN, PBEsol and RPBE the boundary binds the guest. They span 0.03 eV, or 2% of the largest."}, "cohesion": {"method": "The cell is parted at the weakest cut that was found for the clean boundary (others may be as weak) by 13 Å of vacuum, with a dipole correction, and relaxed. The change in the work of separation is the guest's energy on the faces less that in its lowest form at the boundary (Rice and Wang's measure), so a positive one strengthens it and a negative one embrittles it. This is ideal brittle parting, with no plasticity, and it matters only as far as the guest gathers there. r²SCAN relaxed 7 of the potential's forms on the faces.", "lab_check": "Too few measurements could be compared to pass or fail our changes to cohesion in conducting compounds. r²SCAN had the right sign for 0 of 2 guests that mechanical tests find to strengthen NiAl's boundaries, or for 2 of 2 with the guest left where the cut finds it. No other compound was checked.", "doubts": ["Some of these results are doubtful; see the notes after them."], "with_the_guest_in_its_lowest_form_on_or_just_under_either_face": {"form": "added, 1.1 Å beyond the outermost plane of a face that ends in Al", "r²SCAN": {"guest_to_neighbours_A": {"Al": [1.78, 1.78], "Ru": [2.4]}, "largest_move_of_the_host_A": 0.13, "guest_Bader_charge_e": -1.59, "change_in_work_function_eV": 0.29, "segregation_energy_eV": -2.5}, "change_in_work_of_separation_eV_per_guest": {"r²SCAN": -0.79, "PBEsol": -0.86, "RPBE": -1.04}, "at_this_coverage": {"r²SCAN": {"J_m2": -0.15, "percent_of_the_clean_work": -4.1}}, "agreement": "The methods agree on the sign. In r²SCAN, PBEsol and RPBE it lowers the work of separation of the boundary. They span 0.25 eV, or 24% of the largest."}, "with_the_guest_left_where_that_cut_finds_it": {"form": "added, 0.7 Å beyond the outermost plane of a face that ends in Al", "r²SCAN": {"guest_to_neighbours_A": {"Al": [1.76], "Ru": [2.06, 2.06]}, "largest_move_of_the_host_A": 0.26, "guest_Bader_charge_e": -1.26, "change_in_work_function_eV": -0.03, "segregation_energy_eV": -2.21}, "change_in_work_of_separation_eV_per_guest": {"r²SCAN": -0.51, "PBEsol": -0.56, "RPBE": -0.66}, "at_this_coverage": {"r²SCAN": {"J_m2": -0.1, "percent_of_the_clean_work": -2.6}}, "agreement": "The methods agree on the sign. In r²SCAN, PBEsol and RPBE it lowers the work of this parting, which isn't the easiest. They span 0.15 eV, or 23% of the largest."}, "notes_on_the_results": {"doubts": ["In r²SCAN, PBEsol and RPBE, on the faces, the cell without the guest is magnetic, and the guest can change its moments."]}}, "structure": {"about": "The lowest form at the boundary, relaxed in r²SCAN, in Å, from the guest outwards. The boundary is normal to z.", "cell": [[8.949, 0.0, 0.0], [0.0, 9.433, 0.0], [0.0, 0.0, 25.033]], "atoms": "O 0.00 0.00 0.00; Al 0.00 1.60 0.77; Al 0.00 -1.80 -0.36; Al 0.00 0.38 -1.81; Ru -1.47 -0.61 1.58; Ru 1.48 -0.61 1.58; Ru -1.53 -1.60 -2.39; Ru 1.53 -1.60 -2.39; Al -2.97 1.37 0.81; Al 2.97 1.37 0.81; Al -2.95 -1.68 -0.24; Al 2.95 -1.68 -0.24; Al 0.00 0.38 3.48; Al -2.99 0.50 -1.75; Al 3.00 0.50 -1.75; Al 0.00 -2.51 2.52; Ru -1.52 3.22 -0.49; Ru 1.52 3.22 -0.49; Ru -1.49 2.27 2.55; Ru 1.49 2.27 2.55; Ru -1.50 -3.53 0.53; Ru 1.50 -3.53 0.53; Ru -1.49 1.35 -3.47; Ru 1.49 1.35 -3.47; Al 0.00 3.08 -2.58; Al 0.00 4.12 1.53; Al 0.00 -0.54 -4.39; Ru 0.00 -4.19 -1.48; Al -2.98 0.34 3.44; Al 2.99 0.34 3.44; Al -2.98 -2.46 2.51; Al 2.98 -2.46 2.51; Ru -4.47 -0.60 1.48; Ru -1.49 -1.52 4.38; Ru 1.49 -1.52 4.38; Al 0.00 -3.20 -3.70; Al -2.97 3.13 -2.61; Al 2.98 3.13 -2.61; Ru -4.47 -1.53 -2.31; Al -2.99 4.07 1.51; Al 3.00 4.07 1.51; Al -2.99 -0.52 -4.38; Al 2.99 -0.52 -4.38; Ru -3.04 -4.16 -1.46; Ru 3.04 -4.16 -1.46; Al 0.00 3.23 4.42; Ru -4.47 3.13 -0.49; Ru -4.47 2.26 2.54; Ru -1.50 1.32 5.33; Ru 1.50 1.32 5.33; Ru -4.47 -3.52 0.55; Ru -1.50 -4.37 3.38; Ru 1.50 -4.37 3.38; Al -3.00 -3.20 -3.70; Al 3.00 -3.20 -3.70; Ru -4.47 1.37 -3.48; Al 0.00 2.42 -5.35; Ru -1.50 -2.31 -5.46; Ru 1.50 -2.31 -5.46; Al -2.99 3.22 4.42; Al 2.99 3.22 4.42; Ru -1.48 4.28 -4.30; Ru 1.49 4.28 -4.30; Al 0.00 -3.45 5.25; Al 0.00 -0.54 6.28; Ru -4.47 -1.52 4.38; Ru -1.49 0.50 -6.25; Ru 1.49 0.50 -6.25; Al -2.98 2.42 -5.36; Al 2.98 2.42 -5.36; Al -2.98 -3.44 5.26; Al 2.98 -3.44 5.26; Al -2.98 -0.55 6.27; Al 2.98 -0.55 6.27; Ru -4.47 1.31 5.32; Ru -4.47 -4.35 3.37; Ru -4.47 -2.30 -5.45; Al 0.00 -1.32 -7.30; Al 0.00 2.24 7.18; Ru -4.47 4.28 -4.31; Al 0.00 -4.25 -6.28; Ru -1.49 4.16 6.28; Ru 1.49 4.16 6.28; Ru 1.49 -2.48 7.12; Ru -1.49 -2.48 7.12; Ru -4.47 0.50 -6.25; Al -2.98 -1.32 -7.31; Al 2.98 -1.32 -7.31; Al 2.99 2.23 7.18; Al -2.99 2.23 7.18; Ru -1.49 3.35 -7.23; Ru 1.49 3.35 -7.23; Al -2.98 -4.25 -6.28; Al 2.98 -4.25 -6.28; Al 0.00 1.43 -8.11; Ru 1.49 0.35 8.23; Ru -1.49 0.35 8.23; Al 2.98 1.43 -8.11; Al -2.98 1.43 -8.11; Ru 4.47 4.16 6.28; Ru 4.47 -2.48 7.12; Ru -1.49 -3.25 -8.18; Ru 1.49 -3.25 -8.18; Al 0.00 -1.61 8.89; Ru -4.47 3.35 -7.23; Al 0.00 -4.27 8.17; Ru -1.49 -0.39 -9.18; Ru 1.49 -0.39 -9.18; Ru 4.47 0.35 8.23; Al 2.98 -1.61 8.89; Al -2.98 -1.61 8.89; Al 2.98 -4.27 8.17; Al -2.99 -4.27 8.17; Ru 1.49 3.29 9.06; Ru -1.49 3.29 9.06; Ru 4.47 -3.25 -8.17; Al 0.00 1.53 9.88; Al 0.00 4.35 -9.12; Ru 4.47 -0.39 -9.18; Al 0.00 -2.30 -10.04; Ru 1.49 2.43 -9.97; Ru -1.49 2.43 -9.97; Al 2.98 1.53 9.88; Al -2.98 1.53 9.88; Al -2.98 4.35 -9.12; Al 2.98 4.35 -9.12; Ru 4.47 3.29 9.06; Al 2.98 -2.30 -10.03; Al -2.98 -2.30 -10.03; Ru 1.49 -3.28 10.22; Ru -1.49 -3.28 10.22; Al 0.00 0.65 -11.02; Ru 0.00 -0.56 11.08; Ru 4.47 2.43 -9.97; Al 2.98 0.65 -11.02; Al -2.98 0.65 -11.02; Ru 2.98 -0.56 11.08; Ru -2.98 -0.56 11.08; Al 0.00 4.12 10.82; Ru 4.47 -3.28 10.22; Ru 1.49 -4.15 -11.11; Ru -1.49 -4.15 -11.11; Al 2.98 4.12 10.82; Al -2.98 4.12 10.82; Ru 1.49 -1.18 -11.96; Ru -1.49 -1.18 -11.96; Al 0.00 3.31 -11.69; Ru 1.49 1.58 12.00; Ru -1.49 1.58 12.00; Al 2.98 3.31 -11.69; Al -2.98 3.31 -11.69; Al 0.00 -3.00 12.25; Ru 4.47 -4.15 -11.11; Ru 4.47 -1.18 -11.96; Ru 4.47 1.58 12.00; Al 2.98 -3.00 12.25; Al -2.98 -3.00 12.25"}, "run_times": ["relaxations with the learned potential PET-MAD, which propose the guest's sites, 3 runs (128 to 156 atoms): 104 to 355 s each on 16 vCPUs (AMD EPYC, Intel Xeon).", "r²SCAN relaxation, 11 runs (128 to 157 atoms): 155 to 434 s each on 8 vCPUs (AMD EPYC).", "r²SCAN single point, with a search for lower electronic states, in the DFT code, 3 runs (128 to 157 atoms): 33 to 220 s each on one H100.", "r²SCAN single point, with a search for lower electronic states, in the DFT code, 13 runs (129 to 157 atoms): 36 to 360 s each on one H200.", "PBEsol stresses of the perfect crystal, for its lattice, in the DFT code (2 atoms): 5 s on 16 vCPUs (AMD EPYC).", "PBEsol single point, with a search for lower electronic states, in the DFT code, 4 runs (128 to 157 atoms): 21 to 149 s each on one H200.", "RPBE stresses of the perfect crystal, for its lattice, in the DFT code (2 atoms): 5 s on 16 vCPUs (AMD EPYC).", "RPBE single point, with a search for lower electronic states, in the DFT code, 5 runs (128 to 157 atoms): 22 to 97 s each on one H200.", "PBEsol single point, with a search for lower electronic states, in the DFT code, 3 runs (156 to 157 atoms): 25 to 169 s each on one H100.", "r²SCAN relaxation, 5 runs (156 to 157 atoms): 27 to 59 s each on one H200.", "r²SCAN relaxation, 7 runs (156 to 157 atoms): 25 to 125 s each on one H100.", "RPBE single point, with a search for lower electronic states, in the DFT code, 2 runs (156 to 157 atoms): 112 to 114 s each on one H100."]}